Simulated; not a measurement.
{"formula": "FeNbSe3", "space_group": "P2_1/m", "property": "Bader charges", "method": {"name": "r²SCAN+rVV10, with Bader's analysis of the density", "program": "our DFT code", "known_error": "In our tests on over 100 crystals, our DFT code's and VASP's mean charges of an element differed by 0.01 e in the median, and by about 0.3 e at most, in perchlorates, where our DFT code's match a calculation with all the electrons."}, "notes": ["Sites are numbered by element in the order of the structure's list, and are given only where an element's atoms differ by 0.05 e or more.", "A Bader charge is not an oxidation state: in a salt it's usually smaller, and in an alloy it also counts how the atoms share the space.", "Our own script averages the atoms' charges, and gives any maximum of the density on a bond between two like atoms of a non-metal or metalloid to those atoms.", "Electrons between the atoms, as in an electride, count as an atom's unless the density has a maximum there.", "The remaining notes are on the crystal's structure and ground state.", "r²SCAN+rVV10 can give a metal moments that are too large, or that the real one lacks, and can choose the wrong order."], "caution": "The crystal's structure or ground state is in some doubt; see the notes after the results.", "structure": {"cell": {"a": 6.983, "b": 3.519, "c": 9.914, "beta": 115.68}, "sites": [["Fe", "2e", 0.042, 0.25, 0.4057], ["Nb", "2e", 0.9627, 0.25, 0.8142], ["Se", "2e", 0.22, 0.25, 0.6778], ["Se", "2e", 0.3219, 0.25, 0.3345], ["Se", "2e", 0.7746, 0.25, 0.9981]], "relaxed_in": "r²SCAN+rVV10", "starting_structure": "a calculated one, made by putting other elements into a structure from the Materials Project or the Crystallography Open Database and relaxing it with the learned potential PET-OMat"}, "values": {"mean_charges_e": {"Fe": 0.62, "Nb": 1.58, "Se": -0.73}, "charges_of_unlike_sites_e": {"Se1": -0.72, "Se2": -0.69, "Se3": -0.8}, "mean_basin_volumes_Å3": {"Fe": 12.2, "Nb": 13.4, "Se": 28.1}}, "ground_state": {"method": "r²SCAN+rVV10", "program": "our DFT code", "energy_above_hull_meV_per_atom": 35, "magnetic_order": "antiferromagnetic"}, "notes_on_the_results": {"notes": ["The remaining notes are on the crystal's structure and ground state.", "The ground state's bands, in r²SCAN+rVV10, touch or overlap only slightly, and that functional can close a real gap."]}, "run_times": {"this_property": ["Our DFT code, r²SCAN+rVV10 single point with Bader charges (20 atoms, 224 k-points, spin-polarised): 96 s on 16 vCPUs (AMD EPYC)."]}}